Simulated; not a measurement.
{"formula": "BiCoPdO6", "space_group": "P-31c", "property": "optical response and colour of a metal", "method": {"name": "r²SCAN+U (U = 2.3 eV on Co)", "program": "dft", "known_error": "In our tests on 21 metals, its reflectance near 633 nm missed the measured one by 4 percentage points in the median, but by 19 to 28 in copper, TiN and AuAl₂, and in an earlier test by 38 in VN."}, "notes": ["The spectrum is that of independent particles, without local fields or spin–orbit coupling. The free electrons' damping isn't calculated, but taken as 0.1 eV. The transitions between bands are smeared by 0.1 eV, and their lifetimes, which would smooth peaks and dips, are left out.", "A reflectance is a flat surface's at normal incidence, and the colour is that of its mirror reflection in daylight. They and ε are means over polarisations. The film is free-standing and has that mean ε, and the sunlight is AM1.5G. The sphere is far smaller than the wavelength, and a value for a range is a mean over photon energy. The dip is the lowest clear local minimum from 390 to 750 nm, and its place is only rough.", "Correlation, which makes the electrons of a narrow d band heavier, is left out, so the real plasma energies are probably lower."], "caution": "Some of these results are doubtful; see the notes after them.", "values": {"unscreened_plasma_energy_of_free_electrons_eV": null, "polarisation_of_plasmon_and_onset": "none, as they are those of the mean ε", "lowest_plasmon_eV": null, "interband_onset_eV": null, "reflectance_percent": {"450 nm": 29, "550 nm": 25, "633 nm": 23, "650 nm": 26}, "permittivity_at_633_nm": {"ε1": 3.8, "ε2": 4.9}, "dip_in_reflectance": {"wavelength_nm": 610, "reflectance_percent": 21}, "interband_ε2": {"0.5 eV": 6.5, "0.75 eV": 8.8, "1 eV": 11, "1.25 eV": 13, "1.5 eV": 12, "2 eV": 4.4, "3 eV": 6.3, "5 eV": 9.2}, "colour_CIELAB": {"L*": 56, "a*": 0, "b*": -6, "C*": 6}, "sunlight_absorbed_by_an_opaque_piece_percent": 67, "daylight_through_a_10_nm_film_percent": 61, "width_of_hyperbolic_range_eV": 0.0, "absorption_of_a_small_sphere_in_water_um2_per_um3": {"400 to 700 nm": 11, "700 to 1350 nm": 6.6}, "mean_interband_ε2_from_800_to_2500_nm": 10}, "structure": {"cell": {"a": 5.015, "c": 9.046}, "sites": [["Bi", "2b", 0, 0, 0], ["Co", "2c", "1/3", "2/3", 0.25], ["Pd", "2d", "2/3", "1/3", 0.25], ["O", "12i", 0.0129, 0.3681, 0.132]], "relaxed_in": "r²SCAN+U (U = 2.3 eV on Co)", "starting_structure": "a calculated one from the Alexandria database"}, "ground_state": {"method": "r²SCAN+U", "program": "dft", "energy_above_hull_meV_per_atom": 73, "magnetic_order": "none"}, "notes_on_the_results": {"notes": ["In this method it is a semimetal, whose few free carriers depend on how the Fermi level is smeared. Their plasma energy comes out about 0.6 eV (0.5 across c and 0.7 along c), which is too rough to count as a value, and the plasmon gets none either.", "Up to 8 eV, the mean ε₂ of the transitions between bands has local peaks of 13 at 1.3 eV, 11 at 4.0 eV and 4.0 at 6.8 eV. It is already over 1 at 0.3 eV, the lowest energy that is looked at, so no onset is given.", "At 633 nm, depending on the polarisation, it reflects 24% across c and 22% along c, a contrast of 3 points by the unrounded values.", "Between 0.5 and 5 eV, a small sphere of it in water absorbs with its most prominent peak at 1.85 eV, where its cross-section for each volume is 15 μm² per μm³ and ε is 2.7 + 7.0i for the polarisation that absorbs most. By 5 eV that cross-section has risen further, to 50. The sphere's plasmon needs ε₁ near −3.5 and a small ε₂.", "From 7.62 eV to 8 eV, the highest that is looked at, ε₁ is negative for one polarisation and positive for another, and that is the widest of several such stretches. But to count as hyperbolic it has to be larger in size than ε₂ in both, and no such range is 0.05 eV wide. Within that stretch it comes nearest at 7.99 eV, where ε is −0.57 + 2.6i across c and 0.13 + 1.8i along c.", "The remaining notes are on the crystal's structure and ground state.", "The crystal comes out as a metal with its U, which suits insulators: a U favours moments, and an order of charges or orbitals that would open a gap can be missed.", "Spin–orbit coupling takes the ground state's density of states at the Fermi level from 0.10 to 0.13 per eV per atom."]}, "run_times": {"this_property": ["r²SCAN+U single point with independent-particle optics (18 atoms, 600 k-points, 172 bands, k·p interpolation between the k-points): 74 s on 16 vCPUs (Intel Xeon)."]}}